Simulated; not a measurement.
{"formula": "TiO2", "space_group": "Pbca", "property": "point defect", "of": {"defect": "V on Ti's site"}, "method": {"name": "r²SCAN supercell at one k-point, searched from several starting structures in PBEsol, relaxed in VASP, given its energies by single points in our DFT code, corrected for its size, and set against HSE06's band edges", "program": "VASP 6.6.1 for the supercells' structures, with our DFT code for their energies, our DFT code for the band edges and the permittivity, and pydefect 0.10.1 for the correction", "known_error": "Twenty-nine levels of Ti to Cu, nearly all in tetrahedral semiconductors, were 0.2 eV from measured ones on average, but both in gaps of over 3.5 eV were 0.8 too high; formation energies were 0.5 eV off for Schottky and Frenkel pairs, nearly all in halides, and a like calculation of neutral oxygen vacancies was 0.8 eV off. All those tests but the oxygen vacancies' had VASP's energies for the supercells, and not our DFT code's. The cells weren't relaxed again in our DFT code, which would usually change the energies only slightly. A capture's relaxation and emission peak are more sensitive to that."}, "notes": ["Charges from +1 to −1 were calculated, in a supercell of 96 atoms whose images lie 10.7 Å apart. There, at one mean-value k-point, away from Γ, VASP relaxed twelve defect structures with PBEsol, and then, with r²SCAN, the best at each charge that the defect held. A relaxation stops, often at its first step in the second functional, once it is predicted to gain under 4 meV more in the first or 8 meV in the second, and that gain is counted. One that runs out of steps may have up to 50 meV left. The size correction (after Kumagai and Oba) uses a static permittivity of 51 to 78 by axis.", "Where V has a partly filled d or f shell, its levels are less sure, since r²SCAN misplaces such a shell.", "Only the nearest neighbours are listed, so longer bonds may be left out. In such a compound of Ti, HSE06's gap may be too wide as well as too narrow, and the levels' depths err with it. The edges' error also passes into the formation energies of charged states, and of those with a shallow or localised carrier.", "The remaining notes are on the crystal's structure and ground state.", "The gap in r²SCAN is typically 20 to 30% too narrow, by our tests."], "caution": "Some of these results are doubtful; see the notes after them.", "structure": {"cell": {"a": 5.135, "b": 9.189, "c": 5.454}, "sites": [["Ti", "8c", 0.1382, 0.129, 0.0944], ["O", "8c", 0.0353, 0.7302, 0.11], ["O", "8c", 0.1829, 0.5103, 0.3511]], "relaxed_in": "r²SCAN", "starting_structure": "a measured one from the Crystallography Open Database"}, "values": {"host_band_gap_eV": 3.87, "stable_charges": [1, 0, -1], "transition_levels": [{"charges": "+1/0", "above_valence_band_eV": 2.47, "below_conduction_band_eV": 1.4}, {"charges": "0/-1", "above_valence_band_eV": 2.98, "below_conduction_band_eV": 0.89}], "formation_energy_with_fermi_level_at_valence_band_top_eV": {"+1": -2.31, "0": 0.16, "-1": 3.14}, "formation_energy_with_fermi_level_in_mid_gap_eV": -0.38, "growth_for_these_energies": {"favours_the_defect": "most", "chemical_potentials_from_elements_at_0_K_eV": {"V": -3.98, "Ti": -6.07}, "in_equilibrium_with": ["solid V₉O₁₇", "solid V₆O₁₃ from the Materials Project"]}, "unpaired_electrons": {"+1": 0, "0": 1, "-1": 2}, "capture_of_a_carrier": {"charge_before": 0, "captures": "hole", "zero_phonon_line_eV": 2.47, "relaxation_energy_eV": null, "mean_phonon_energy_meV": null, "huang_rhys_factor": null, "classical_barrier_to_nonradiative_capture_eV": null, "emission_peak_if_radiative_eV": null, "emission_width_at_300_K_eV": null}}, "ground_state": {"method": "r²SCAN", "program": "our DFT code", "energy_above_hull_meV_per_atom": 0, "magnetic_order": "none"}, "notes_on_the_results": {"notes": ["Aligned by the mean electrostatic potential, HSE06's valence-band top lies 0.63 eV below r²SCAN's, and its conduction-band bottom 0.51 eV above r²SCAN's, whose gap is 2.72 eV with the supercell's settings. Unless it is said below, a deep level stays put while those edges move, so its depth changes by that edge's shift.", "The formation energies and levels are from single points in our DFT code with r²SCAN, at the same k-point, on the structures that VASP relaxed: the perfect cell's and the defect's at charges of +1, 0 and −1. The elements' energies are our DFT code's too, as the chemical potentials are. The structures, the spins, the orbitals that decide which states count and the relaxation that follows a capture are VASP's. So are r²SCAN's own gap and band edges above, and the energy by which the perfect crystal traps a carrier, which therefore compares only roughly with the energies here.", "At a charge of +1, it has 6 O at 1.74 to 2.08 Å, where Ti had 6 O at 1.86 to 2.06 Å. At a charge of 0, with one unpaired electron and 84% of the atoms' spin on one V, it has 6 O at 1.77 to 2.05 Å, where Ti had 6 O at 1.86 to 2.06 Å. At a charge of −1, with two unpaired electrons and 78% of the atoms' spin on one V, it has 6 O at 1.91 to 2.04 Å, where Ti had 6 O at 1.86 to 2.06 Å.", "At a charge of 0 the defect can capture a hole from the valence-band top, which frees 2.47 eV. The energy that the atoms then give to phonons is too sensitive to the small forces that were left on the initial structure, so it isn't given, and nor is what follows from it. Any error in HSE06's gap passes into these energies. Transitions within V's own d or f shells weren't calculated. The hole is taken from its band's edge, though by this method it first traps itself in this crystal, by 0.23 eV, which would lower the zero-phonon line by as much.", "O₂ is taken as no richer than at 1000 K and 1 bar, and all else is at 0 K. With the Fermi level less than 2.31 eV above the valence-band top, or less than 0.73 eV below the conduction-band bottom, its energy is below zero, so it would form until it had pushed the Fermi level back.", "Another form of this crystal is 5 meV per atom lower, so this one may be unstable to a distortion that this supercell can't hold."]}, "run_times": {"this_property": ["Our DFT code, r²SCAN single point, 5 runs: from 10 s (24 atoms, 36 k-points) to 85 s (96 atoms, 1 k-point, spin-polarised) on 4 vCPUs, summing to 4.1 min.", "Our DFT code, HSE06 single point with band energies (24 atoms, 54 k-points, bands at 1 k-point): 77 s on 16 vCPUs (AMD EPYC).", "Our DFT code, r²SCAN single point with band energies (24 atoms, 72 k-points, bands at 4 k-points): 15 s on 4 vCPUs (AMD EPYC).", "Our DFT code, r²SCAN DFPT Γ-point phonons, permittivity and Born charges with their ground state (24 atoms, 72 k-points, further k-points of its own for the field's response): 79 s on 16 vCPUs (AMD EPYC).", "pydefect, finite-size charge corrections, 13 runs: 2 to 4 s each on 4 vCPUs (AMD EPYC), summing to 30 s.", "Its runs, timed or not, include those on the perfect crystal, and any on an element, but not those behind its hull of competing phases."]}}